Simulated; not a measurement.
{"formula": "NiMn3O8", "space_group": "R-3m", "property": "refractive index and optical absorption", "method": {"name": "r²SCAN+U+rVV10 by independent particles, moved to HSE06's gap, without excitons, local fields, phonons or spin–orbit coupling", "program": "dft", "known_error": "In our test on pyrite, in which so large a shift was set by d levels, this method put the edge of absorption over 1 eV too high."}, "notes": ["In a magnet one shift for all transitions is crude, and those within an ion's own shell, which colour many such crystals, are missing. Local fields would lower the index and the absorption most for light polarised perpendicular to its layers. In our tests on four layered semiconductors, that index less the one within the layers was 0.2 to 0.6 too high, so a large birefringence may be half the real one, and a small one many times too small or of the wrong sign.", "The onsets share the error of HSE06's gap. In our tests on 44 magnetic insulators of 3d metals, HSE06 missed the measured gap, mostly an edge of absorption, by 0.7 eV on average, and was usually too wide.", "Coordinates of k are in the reciprocal axes of the conventional cell.", "The remaining notes are on the crystal's structure and ground state.", "In our tests on oxides, the gap in r²SCAN with a U missed measured ones by 0.5 eV on average, and was about as often too wide as too narrow.", "r²SCAN+U+rVV10 can choose the wrong magnetic order, or give one to a crystal that really has none."], "caution": "Some of these results are doubtful; see the notes after them.", "values": {"refractive_index_at_long_wavelengths": 2.58, "electronic_permittivity": 6.65, "refractive_index_at_589_nm": 2.79, "refractive_index_at_589_nm_by_polarisation": {"across c": 2.99, "along c": 2.33}, "birefringence_at_long_wavelengths": 0.556, "birefringence_at_589_nm": 0.654, "abbe_number": null, "onset_of_direct_absorption_at_1_per_μm_eV": 2.69, "onset_above_band_gap_eV": 0.17, "onset_of_direct_absorption_at_10_per_μm_eV": 3.19, "direct_absorption_at_589_nm_per_μm": 0, "efficiency_of_an_ideal_solar_cell_0.5_μm_thick_by_direct_absorption_percent": 8.1}, "structure": {"cell": {"a": 5.685, "c": 13.224}, "sites": [["Ni", "3a", 0, 0, 0], ["Mn", "9e", 0.5, 0, 0], ["O", "6c", 0, 0, 0.2618], ["O", "18h", 0.1645, 0.8355, 0.0715]], "relaxed_in": "r²SCAN+U+rVV10 (U = 2.4 eV on Ni and 1.7 eV on Mn)", "starting_structure": "a calculated one from the Alexandria database"}, "ground_state": {"method": "r²SCAN+U+rVV10", "program": "dft", "energy_above_hull_meV_per_atom": 130, "magnetic_order": "ferromagnetic", "kind_of_order_is_decided_in_this_method": false}, "notes_on_the_results": {"notes": ["The shift to HSE06's gap, of 1.28 eV, is probably set by d or f levels. It would then be false for the other transitions, and this spectrum far from the real one.", "Every transition is moved up by 1.28 eV, which makes the least direct gap 2.68 eV, as in HSE06. The band gap in HSE06 is 2.52 eV, and without phonons nothing is absorbed between the two.", "The transition across r²SCAN+U+rVV10's least direct gap, at a point near k = (0, 0.45, 0.88), is weak: its Kane energy 2|p|²/m is 0.10 eV, as a mean over polarisations (0.02 across c and 0.26 along c). The first transition at that point whose mean Kane energy is 1 eV or more lies 0.74 eV higher.", "Some polarisation reaches 1 per μm at 2.68 eV, and at 2.77 eV all of them do, a spread of 0.09 eV. By axis, it is first reached at 2.77 eV across c and 2.68 eV along c.", "Up to 10 eV, the mean ε₂, smoothed by 0.1 eV, has peaks of 12 at 4.7 eV, 11 at 5.5 eV, 7.0 at 6.6 eV and 7.1 at 7.5 eV.", "The mean index rises by 0.2200 from 656 to 486 nm, for an Abbe number of 8.1, which doesn't count, since the crystal absorbs at or near those wavelengths.", "Sunlight (AM1.5G) offers 6.0 mA/cm² above the band gap of 2.52 eV, of which a film 500 nm thick on a mirror, with no reflection at its front, absorbs 4.0 by direct transitions. With only the radiative loss of a perfect absorber with that gap, a film's efficiency would be 8.1%.", "If this gap lies between the filled and the empty d levels of Ni, HSE06 may overstate it, since in pyrite it sets such levels over 1 eV farther apart than GW does (Zhang and Jiang, 2021, Front. Chem. 9, 747972). The onsets would then be too high, and the index too low.", "The remaining notes are on the crystal's structure and ground state.", "The magnetic order is undecided, since the lowest states are too close to rank with confidence.", "The gap depends on the order: in r²SCAN+U+rVV10 and on the same k-points, another state, with opposed spins and no net moment, has a gap that is 0.21 eV wider."]}, "run_times": {"this_property": ["HSE06 single point with band energies, 2 runs (12 atoms, 4×4×4 k-mesh, spin-polarised): 27 s (bands at 1 k-point) and 37 s (bands at 3 k-points) on 16 vCPUs (AMD EPYC).", "r²SCAN+U+rVV10 single point with independent-particle optics (12 atoms, 400 k-points, 111 bands, k·p interpolation between the k-points, spin-polarised): 41 s on 16 vCPUs (AMD EPYC).", "r²SCAN+U+rVV10 single point with independent-particle optics (12 atoms, 400 k-points, 1 k-point for the optics, 36 empty bands, spin-polarised): 38 s on 16 vCPUs (AMD EPYC).", "Together these used 38 vCPU-minutes."]}}